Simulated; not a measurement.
{"formula": "C6H7Cl2N", "space_group": "P-1", "property": "Bader charges", "method": {"name": "r²SCAN+rVV10, with Bader's analysis of the density", "program": "our DFT code", "known_error": "In our tests on over 100 crystals, our DFT code's and VASP's mean charges of an element differed by 0.01 e in the median, and by about 0.3 e at most, in perchlorates, where our DFT code's match a calculation with all the electrons."}, "notes": ["Sites are numbered by element in the order of the structure's list, and are given only where an element's atoms differ by 0.05 e or more.", "A Bader charge is not an oxidation state: in a salt it's usually smaller, and in an alloy it also counts how the atoms share the space.", "Our own script averages the atoms' charges, and gives any maximum of the density on a bond between two like atoms of a non-metal or metalloid to those atoms.", "The remaining notes are on the crystal's structure and ground state.", "In a crystal of molecules, the gap in r²SCAN+rVV10 was typically 35 to 45% narrower than by G₀W₀ in our tests."], "structure": {"cell": {"a": 6.809, "b": 7.405, "c": 7.414, "alpha": 70.96, "beta": 76.99, "gamma": 72.5}, "sites": [["C", "2i", 0.1439, 0.1863, 0.2168], ["C", "2i", 0.2071, 0.1143, 0.0577], ["C", "2i", 0.2513, 0.4759, 0.0416], ["C", "2i", 0.2928, 0.2275, 0.8852], ["C", "2i", 0.317, 0.411, 0.8792], ["C", "2i", 0.3581, 0.1701, 0.702], ["H", "2i", 0.0734, 0.1081, 0.3544], ["H", "2i", 0.1129, 0.4211, 0.3212], ["H", "2i", 0.1878, 0.9702, 0.0726], ["H", "2i", 0.2618, 0.6152, 0.0514], ["H", "2i", 0.2592, 0.2754, 0.5967], ["H", "2i", 0.3838, 0.5015, 0.7466], ["H", "2i", 0.5198, 0.1757, 0.6459], ["N", "2i", 0.1653, 0.3638, 0.204], ["Cl", "2i", 0.1675, 0.6732, 0.4062], ["Cl", "2i", 0.3343, 0.9305, 0.7207]], "relaxed_in": "r²SCAN+rVV10", "starting_structure": "a measured one from the Crystallography Open Database"}, "values": {"mean_charges_e": {"C": 0.18, "H": 0.2, "N": -1.37, "Cl": -0.54}, "charges_of_unlike_sites_e": {"C1": 0.5, "C2": 0.02, "C3": 0.47, "C4": -0.01, "C5": 0.02, "C6": 0.08, "H1": 0.17, "H2": 0.52, "H3": 0.13, "H4": 0.15, "H5": 0.14, "H6": 0.13, "H7": 0.14, "Cl1": -0.79, "Cl2": -0.3}, "mean_basin_volumes_Å3": {"C": 9.8, "H": 4.9, "N": 12.8, "Cl": 30.6}}, "ground_state": {"method": "r²SCAN+rVV10", "program": "our DFT code", "energy_above_hull_meV_per_atom": 189, "magnetic_order": "none"}, "run_times": {"this_property": ["Our DFT code, r²SCAN+rVV10 single point with Bader charges (32 atoms, 144 k-points): 18 s on 16 vCPUs (AMD EPYC)."]}}